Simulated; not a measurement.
{"formula": "FeGe(BO3)2", "space_group": "P-1", "property": "phonon spectrum", "method": {"name": "harmonic phonons by finite displacements in r²SCAN+U", "program": "The DFT code for the forces and phonopy 4.13 for the interpolation, with our own scripts for the force constants and sums", "known_error": "In our tests of r²SCAN on magnetic insulators, mostly with a U, the highest optical frequency at Γ, without any longitudinal shift, was typically 1% from the measured one and at worst 35% (17 crystals), and the entropy, which lacks the spins' part, up to 22% too low (4)."}, "notes": ["The force constants are from frozen waves at 8 distinct wavevectors, on a superlattice that is at least 9 Å across.", "The LO–TO splitting is from Born charges and ε∞ found by perturbation theory with PBEsol+U, on the crystal as relaxed in PBEsol+U, with a U of 3.5 eV on Fe, so the longitudinal modes and the highest frequency are less sure than the rest.", "The optical frequencies at Γ are without the shift of the longitudinal modes.", "On a superlattice under 10 Å across the displacements may be off by 5% or more, since it has few of the long waves on which they rest.", "The sums over the modes are given whether or not the crystal survives to each temperature, and leave out anharmonicity, thermal expansion and the spins' part.", "An instability between the calculated wavevectors could be missed, as could a weak one to a uniform strain.", "The Debye temperature is that of a Debye spectrum with the same mean frequency, and can lie far from the usual one, which rests on the sound waves.", "The dispersion's lines are in the reciprocal axes of the conventional cell, and run from Γ up to the wave that doubles the primitive cell. A point with * is interpolated, which is least sure for the lowest branches, and can make a real mode imaginary. At ζ = 0 the longitudinal modes have their shift for that direction. On a superlattice under 10 Å across, a low mode with * can be off by half or more, as one was in our test of HfVGe.", "Wavevectors q are in the reciprocal axes of the conventional cell.", "The remaining notes are on the crystal's structure and ground state.", "The crystal's structure is within 0.1 Å of space group R-3.", "In our tests on oxides, the gap in r²SCAN with a U missed measured ones by 0.5 eV on average, and was about as often too wide as too narrow.", "r²SCAN+U can choose the wrong magnetic order, or give one to a crystal that really has none.", "With a U, an order of the d orbitals can distort a crystal far more than it really does."], "caution": "Some of these results are doubtful; see the notes after them.", "structure": {"cell": {"a": 4.593, "b": 4.599, "c": 5.547, "alpha": 90.24, "beta": 114.19, "gamma": 119.76}, "sites": [["Fe", "1a", 0, 0, 0], ["Ge", "1g", 0, 0.5, 0.5], ["B", "2i", 0.48, 0.2399, 0.7214], ["O", "2i", 0.1995, 0.9318, 0.7286], ["O", "2i", 0.2049, 0.7321, 0.273], ["O", "2i", 0.4559, 0.526, 0.727]], "relaxed_in": "r²SCAN+U (U = 2.5 eV on Fe)", "starting_structure": "a calculated one from the Alexandria database"}, "values": {"has_imaginary_modes": false, "highest_frequency_cm-1": 1404, "optical_frequencies_at_gamma_cm-1": [200, 206, 228, 265, 277, 293, 296, 345, 382, 385, 393, 402, 418, 441, 493, 655, 668, 695, 696, 707, 740, 957, 966, 1230, 1243, 1247, 1252], "highest_longitudinal_frequency_at_gamma_cm-1": 1404, "frequencies_at_zone_boundary_cm-1": {"q = (0, 0, 1/2)": [76, 103, 157, 160, 188, 233, 273, 275, 314, 316, 367, 376, 383, 396, 399, 416, 469, 478, 673, 675, 679, 689, 758, 793, 962, 963, 1235, 1236, 1244, 1256], "q = (1/2, 0, 0)": [139, 165, 170, 187, 223, 236, 276, 287, 315, 320, 346, 357, 382, 421, 440, 453, 460, 467, 622, 650, 680, 691, 718, 730, 956, 962, 1236, 1278, 1302, 1369], "q = (0, 1/2, 1/2)": [140, 163, 176, 185, 219, 245, 266, 287, 319, 321, 346, 375, 380, 425, 448, 450, 454, 464, 626, 653, 679, 687, 723, 731, 955, 961, 1236, 1277, 1300, 1342], "q = (1/2, 1/2, 1/2)": [141, 166, 172, 184, 224, 239, 274, 287, 316, 317, 349, 367, 378, 417, 444, 452, 456, 469, 634, 648, 681, 689, 723, 729, 955, 960, 1243, 1285, 1294, 1349], "q = (0, 1/2, 0)": [148, 175, 176, 185, 195, 245, 266, 296, 309, 329, 334, 368, 390, 407, 418, 438, 468, 468, 637, 641, 684, 696, 723, 726, 957, 958, 1252, 1254, 1317, 1362], "q = (1/2, 1/2, 0)": [151, 169, 178, 187, 201, 237, 268, 293, 310, 334, 336, 368, 387, 395, 403, 450, 459, 469, 637, 646, 686, 698, 722, 725, 957, 957, 1248, 1276, 1322, 1370], "q = (1/2, 0, 1/2)": [157, 166, 186, 187, 200, 242, 266, 301, 311, 331, 334, 372, 396, 399, 409, 442, 463, 463, 636, 642, 687, 694, 720, 727, 958, 959, 1248, 1272, 1313, 1370]}, "dispersion_cm-1": {"(ζ, 0, 0)": {"ζ = 0": [0, 0, 0, 202, 209, 236, 265, 277, 296, 307, 346, 382, 385, 395, 418, 439, 481, 493, 655, 668, 696, 700, 728, 740, 957, 966, 1230, 1247, 1248, 1371], "ζ = 1/4*": [94, 121, 174, 187, 197, 217, 287, 291, 300, 322, 340, 354, 388, 403, 427, 445, 471, 479, 651, 660, 680, 693, 720, 740, 957, 962, 1231, 1262, 1277, 1372], "ζ = 1/2": [139, 165, 170, 187, 223, 236, 276, 287, 315, 320, 346, 357, 382, 421, 440, 453, 460, 467, 622, 650, 680, 691, 718, 730, 956, 962, 1236, 1278, 1302, 1369]}, "(0, ζ, 0)": {"ζ = 0": [0, 0, 0, 203, 210, 231, 265, 277, 294, 310, 345, 382, 385, 402, 418, 441, 479, 493, 655, 668, 695, 702, 718, 740, 957, 966, 1230, 1247, 1251, 1387], "ζ = 1/4*": [77, 105, 177, 194, 204, 218, 273, 296, 307, 317, 343, 363, 396, 406, 425, 430, 460, 480, 638, 670, 688, 694, 718, 737, 958, 960, 1242, 1247, 1286, 1376], "ζ = 1/2": [148, 175, 176, 185, 195, 245, 266, 296, 309, 329, 334, 368, 390, 407, 418, 438, 468, 468, 637, 641, 684, 696, 723, 726, 957, 958, 1252, 1254, 1317, 1362]}, "(0, 0, ζ)": {"ζ = 0": [0, 0, 0, 200, 206, 265, 277, 277, 293, 296, 371, 382, 385, 394, 402, 418, 463, 493, 655, 668, 695, 696, 740, 795, 957, 968, 1230, 1243, 1247, 1252], "ζ = 1/4*": [48, 63, 116, 182, 186, 264, 267, 273, 307, 308, 369, 379, 384, 394, 400, 418, 465, 487, 661, 671, 690, 693, 749, 794, 959, 967, 1232, 1239, 1247, 1254], "ζ = 1/2": [76, 103, 157, 160, 188, 233, 273, 275, 314, 316, 367, 376, 383, 396, 399, 416, 469, 478, 673, 675, 679, 689, 758, 793, 962, 963, 1235, 1236, 1244, 1256]}}, "density_of_states": {"bin_width_cm-1": 100, "percent_of_modes": [1, 13, 13, 17, 16, 0, 13, 7, 0, 7, 0, 0, 9, 4, 0]}, "mean_frequency_cm-1": 559, "mean_frequency_by_element_cm-1": {"Fe": 198, "Ge": 281, "B": 904, "O": 550}, "debye_temperature_of_the_mean_frequency_K": 1072, "widest_gap_cm-1": 260, "branch_groups": [{"branches": 18, "range_cm-1": [0, 493], "kinetic_energy_percent": {"O": 59, "Fe": 17, "Ge": 16}}, {"branches": 6, "range_cm-1": [622, 795], "kinetic_energy_percent": {"O": 73, "B": 26}}, {"branches": 2, "range_cm-1": [954, 968], "kinetic_energy_percent": {"O": 99}}, {"branches": 4, "range_cm-1": [1228, 1404], "kinetic_energy_percent": {"B": 73, "O": 27}}], "zero_point_energy_meV_per_atom": 103.9, "vibrational_free_energy_meV_per_atom": {"50 K": 104, "100 K": 103, "200 K": 99, "298 K": 88, "600 K": 28, "1000 K": -102}, "vibrational_entropy_J_per_K_mol_atoms": {"50 K": 0.3, "100 K": 2.1, "200 K": 7.3, "298 K": 12.5, "600 K": 25.3, "1000 K": 36.6}, "isochoric_heat_capacity_J_per_K_mol_atoms": {"50 K": 1.0, "100 K": 4.5, "200 K": 11.0, "298 K": 15.1, "600 K": 20.9, "1000 K": 23.2}, "isochoric_specific_heat_at_298_K_J_per_g_K": 0.612, "mean_on_site_force_constant_N_per_m": {"Fe": 148, "Ge": 425, "B": 622, "O": 365}, "rms_displacement_along_one_axis_at_298_K_Å": {"Fe": 0.069, "Ge": 0.055, "B": 0.065, "O": 0.069}, "rms_displacement_along_one_axis_at_0_K_Å": {"Fe": 0.041, "Ge": 0.033, "B": 0.05, "O": 0.051}, "rms_displacement_by_axis_at_298_K_Å": {"Fe": {"a": 0.069, "b": 0.07, "c": 0.069}, "Ge": {"a": 0.053, "b": 0.053, "c": 0.059}, "B": {"a": 0.06, "b": 0.061, "c": 0.07}, "O": {"a": 0.063, "b": 0.064, "c": 0.076}}}, "ground_state": {"method": "r²SCAN+U", "program": "dft", "energy_above_hull_meV_per_atom": 0, "magnetic_order": "antiferromagnetic"}, "notes_on_the_results": {"notes": ["The zone's boundary is listed only where a wave doubles the cell. The softest mode there has 50% of its kinetic energy on O, 39% on Ge and 11% on B, and moves the atoms mostly along b.", "The forces are those of its calculated antiferromagnetic order at 0 K.", "Its d or f orbitals are ordered, and how its modes split depends on which of their states the search found.", "The remaining notes are on the crystal's structure and ground state.", "The crystal's relaxation began in space group R-3 with 10 atoms in the primitive cell, and didn't keep that symmetry."]}, "run_times": {"this_property": ["r²SCAN+U single point, 153 runs (spin-polarised): from 14 s (20 atoms, 108 k-points) to 81 s (40 atoms, 54 k-points) on 16 vCPUs, summing to 1.9 h.", "PBEsol+U single point, 4 runs (20 atoms, spin-polarised): from 9 s (32 k-points, light settings) to 27 s (60 k-points) on 4 vCPUs (AMD EPYC), summing to 59 s.", "PBEsol+U single point (20 atoms, 224 k-points, spin-polarised): 17 s on 16 vCPUs (AMD EPYC).", "PBEsol+U search for the lowest filling of the orbitals, 2 runs (20 atoms, 18 k-points, spin-polarised, light settings): 6 to 32 s each on 4 vCPUs (AMD EPYC).", "PBEsol+U relaxation (20 atoms, 60 k-points, spin-polarised, 5 steps): 12 s on 16 vCPUs (AMD EPYC).", "PBEsol+U single point with band energies, 2 runs (20 atoms, 224 k-points, spin-polarised): 18 s (bands at 29 k-points) and 28 s (bands at 199 k-points) on 16 vCPUs (AMD EPYC).", "PBEsol+U DFPT permittivity and Born charges with their ground state (20 atoms, 90 k-points, further k-points of its own for the field's response, spin-polarised): 93 s on 16 vCPUs (AMD EPYC).", "phonopy, phonon spectrum and thermal properties from given force constants (10 atoms): 7 s on 4 vCPUs (AMD EPYC).", "phonopy, phonon density of states from given force constants (10 atoms): 4 s on 4 vCPUs (AMD EPYC).", "phonopy, phonon dispersion from given force constants (10 atoms): 1 s on 4 vCPUs (AMD EPYC).", "Together these used 31 vCPU-hours."]}}